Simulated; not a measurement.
{"material": "amorphous Ga₀.₉Zn₀.₁O₁.₄₅ on InGaAs₂", "family": "amorphous insulators on silicon, germanium and other cubic channels", "design": {"channel": "InGaAs2", "host": "Ga", "guest": "Zn", "share": 0.1, "nitrogen": 0}, "what": "one cell of amorphous Ga₀.₉Zn₀.₁O₁.₄₅", "formula": "Ga46Zn5O74", "method": "Quenched from the melt with the learned potential PET-MAD, which also gave the vibrations, and relaxed with its cell in r²SCAN (our DFT code). The gap with vibrations is from one snapshot, so its difference from the gap at rest is noisy. A gap is at Γ. It passes over one filled level for every 20 anions, and up to as many empty ones that are spread over fewer than ten atoms. The optical permittivity is from r²SCAN in VASP.", "check_against_measurements": {"summary": "This method failed its check, against internal photoemission from one group on 12 channels and photoemission from seven groups on silicon. Between channels, a change in the insulator's conduction edge over the channel's valence edge was 0.68 eV off (root mean square), where 0.5 was allowed and predicting no change gives 0.70. A change of insulator was 0.69 eV off for electrons, against 0.64, and 0.87 for holes, against 0.92. Without silica, both were about twice as far off as predicting no change. Against internal photoemission, the conduction edges of insulators other than silica lay 0.5 eV too low on silicon, on average, and 0.5 eV too high on germanium. Barriers for holes were 0.7 eV too high on average, and Al₂O₃'s and HfO₂'s on silicon 0.9 to 2.3 eV too high. Nine of the alloy channels weren't compared, SiGe among them. The channel's gap, which the barrier for electrons subtracts, is unchecked, as are the density, the permittivity and the bonds.", "properties": {}}, "caveats": ["By our own rule, a cell is partly crystallised if its cations' strongest Bragg peak is over half a perfect crystal's. Glassy ones have 0.15 to 0.4 of it, and some lie between.", "The hybrid's gaps of these glasses can miss those of real films by about 2 eV either way. Silica's is 9.9 eV against a measured 8.9 (Afanas'ev and Stesmans, 2000)."], "quench_ps": 14.7, "partly_crystallised": false, "density_g_cm3": 5.148, "optical_permittivity_zz": 3.529, "gap_ev": {"r2scan": 2.471, "hse06": 3.613, "dielectric_dependent_pbe0": 4.681, "dielectric_dependent_pbe0_with_vibrations": 4.489}, "cations": {"Ga": {"anions_around": 4.543, "median_bond_angstrom": 1.886}, "Zn": {"anions_around": 4.2, "median_bond_angstrom": 2.004}}, "largest_force_left_ev_angstrom": 0.022, "structure_from_learned_potential": {"lattice_angstrom": [[11.527, 0.0, 0.0], [0.0, 11.527, 0.0], [0.0, 0.0, 11.527]], "sites_fractional": [["O", 0.9707, 0.2536, 0.2054], ["O", 0.5493, 0.7275, 0.5841], ["O", 0.1185, 0.7218, 0.3474], ["O", 0.3282, 0.4722, 0.966], ["Ga", 0.9578, 0.3645, 0.6943], ["O", 0.4244, 0.0221, 0.1464], ["Ga", 0.0964, 0.3202, 0.4709], ["O", 0.9451, 0.9993, 0.8148], ["Ga", 0.1234, 0.3267, 0.1944], ["O", 0.603, 0.1051, 0.3475], ["O", 0.8122, 0.2965, 0.6942], ["O", 0.5872, 0.0688, 0.9989], ["Ga", 0.1965, 0.2122, 0.733], ["O", 0.1273, 0.1862, 0.8727], ["Ga", 0.9456, 0.1233, 0.4696], ["O", 0.2579, 0.7176, 0.5869], ["Ga", 0.9243, 0.5694, 0.8276], ["Ga", 0.1002, 0.6611, 0.048], ["Ga", 0.1566, 0.1104, 0.0085], ["Ga", 0.9555, 0.336, 0.9905], ["Ga", 0.6219, 0.7369, 0.4316], ["Zn", 0.888, 0.8393, 0.8343], ["Ga", 0.6355, 0.4489, 0.3547], ["Ga", 0.324, 0.4907, 0.1244], ["O", 0.9265, 0.8591, 0.4009], ["Ga", 0.7695, 0.2951, 0.5276], ["Ga", 0.6907, 0.3446, 0.0794], ["O", 0.4999, 0.2328, 0.1981], ["Ga", 0.3837, 0.6883, 0.2846], ["O", 0.9652, 0.5987, 0.9933], ["O", 0.6854, 0.888, 0.4572], ["Ga", 0.2546, 0.8587, 0.8975], ["O", 0.0701, 0.7921, 0.1308], ["O", 0.8519, 0.8475, 0.1936], ["Zn", 0.6513, 0.5087, 0.8659], ["O", 0.2933, 0.3351, 0.7691], ["Ga", 0.8241, 0.233, 0.2647], ["Ga", 0.3684, 0.463, 0.4483], ["O", 0.4072, 0.8893, 0.9252], ["O", 0.6166, 0.6043, 0.3464], ["O", 0.842, 0.4145, 0.078], ["O", 0.7742, 0.6856, 0.5288], ["Ga", 0.4887, 0.8807, 0.192], ["Ga", 0.8502, 0.0378, 0.6854], ["O", 0.4057, 0.6896, 0.7956], ["O", 0.7723, 0.1203, 0.5413], ["O", 0.473, 0.0859, 0.8134], ["O", 0.9423, 0.5147, 0.6427], ["O", 0.1284, 0.9778, 0.2736], ["O", 0.9298, 0.2874, 0.4862], ["O", 0.7667, 0.5778, 0.7751], ["Ga", 0.5894, 0.6053, 0.112], ["Ga", 0.4051, 0.6779, 0.6331], ["O", 0.2404, 0.3882, 0.5149], ["O", 0.5066, 0.1732, 0.5392], ["O", 0.7921, 0.9138, 0.9626], ["O", 0.494, 0.7938, 0.3349], ["O", 0.006, 0.0552, 0.0641], ["O", 0.2894, 0.354, 0.1939], ["Ga", 0.1947, 0.8858, 0.1596], ["O", 0.5514, 0.6033, 0.9496], ["Ga", 0.8677, 0.5686, 0.1201], ["Ga", 0.1643, 0.7921, 0.4787], ["Ga", 0.425, 0.051, 0.9774], ["O", 0.2185, 0.7077, 0.9492], ["Ga", 0.7874, 0.5507, 0.611], ["Zn", 0.2471, 0.3248, 0.9373], ["O", 0.2175, 0.9401, 0.4927], ["Ga", 0.4364, 0.0921, 0.659], ["O", 0.4899, 0.3792, 0.3931], ["O", 0.8668, 0.2085, 0.9397], ["O", 0.726, 0.0957, 0.7812], ["O", 0.649, 0.9452, 0.1969], ["O", 0.96, 0.4133, 0.848], ["O", 0.9866, 0.0386, 0.5958], ["O", 0.9868, 0.712, 0.7992], ["Zn", 0.7835, 0.9348, 0.3215], ["O", 0.0401, 0.7704, 0.5821], ["Ga", 0.1253, 0.7159, 0.7086], ["Ga", 0.4856, 0.2141, 0.3759], ["Ga", 0.2643, 0.4482, 0.6634], ["Ga", 0.345, 0.1935, 0.1763], ["O", 0.1918, 0.5651, 0.7528], ["O", 0.1036, 0.3591, 0.0376], ["O", 0.2995, 0.579, 0.3633], ["Ga", 0.5951, 0.1008, 0.1697], ["Ga", 0.5133, 0.7611, 0.9115], ["O", 0.1724, 0.1673, 0.1668], ["Ga", 0.1218, 0.5686, 0.301], ["O", 0.8027, 0.8769, 0.6649], ["O", 0.2111, 0.9589, 0.0151], ["Ga", 0.9722, 0.7733, 0.2679], ["O", 0.0963, 0.4136, 0.3332], ["O", 0.8841, 0.0861, 0.3212], ["O", 0.3995, 0.5195, 0.6011], ["Ga", 0.218, 0.058, 0.3877], ["Ga", 0.024, 0.0949, 0.2196], ["O", 0.9574, 0.6078, 0.2464], ["Ga", 0.8862, 0.7994, 0.5395], ["O", 0.3372, 0.1502, 0.3419], ["O", 0.4367, 0.5929, 0.1669], ["Ga", 0.614, 0.0081, 0.8534], ["O", 0.2728, 0.0976, 0.657], ["O", 0.7277, 0.2013, 0.141], ["Zn", 0.1421, 0.9808, 0.6452], ["O", 0.7003, 0.4415, 0.5351], ["Ga", 0.7297, 0.835, 0.0935], ["O", 0.5508, 0.975, 0.6199], ["O", 0.7316, 0.3155, 0.3625], ["O", 0.7418, 0.662, 0.095], ["Ga", 0.7515, 0.2463, 0.8334], ["O", 0.1827, 0.5683, 0.1509], ["O", 0.1004, 0.1657, 0.4148], ["Ga", 0.6387, 0.8444, 0.6526], ["Ga", 0.6259, 0.0468, 0.4939], ["O", 0.178, 0.863, 0.7617], ["O", 0.089, 0.2941, 0.6431], ["O", 0.3234, 0.1767, 0.006], ["Ga", 0.891, 0.0469, 0.9571], ["O", 0.615, 0.8482, 0.8158], ["O", 0.6303, 0.4554, 0.1741], ["O", 0.5621, 0.7858, 0.0738], ["O", 0.3279, 0.8111, 0.1956], ["O", 0.6609, 0.3483, 0.9177], ["Ga", 0.3021, 0.5936, 0.8718]]}, "structure_after_r2scan": {"lattice_angstrom": [[11.352, 0.042, -0.027], [0.042, 11.541, 0.089], [-0.027, 0.089, 11.617]], "sites_fractional": [["O", 0.9713, 0.2553, 0.207], ["O", 0.5487, 0.7283, 0.5851], ["O", 0.1181, 0.7205, 0.3477], ["O", 0.3306, 0.4727, 0.9677], ["Ga", 0.9581, 0.3657, 0.697], ["O", 0.4212, 0.0238, 0.1434], ["Ga", 0.0964, 0.3193, 0.4714], ["O", 0.9445, 0.9989, 0.8158], ["Ga", 0.1248, 0.3271, 0.1945], ["O", 0.6045, 0.1043, 0.3469], ["O", 0.8103, 0.2975, 0.6943], ["O", 0.5899, 0.0722, 0.0017], ["Ga", 0.1966, 0.2115, 0.7357], ["O", 0.1229, 0.1866, 0.8722], ["Ga", 0.9477, 0.1225, 0.4696], ["O", 0.2559, 0.7155, 0.5867], ["Ga", 0.9228, 0.5705, 0.8299], ["Ga", 0.1005, 0.6611, 0.0489], ["Ga", 0.1566, 0.1132, 0.0083], ["Ga", 0.9546, 0.3353, 0.9884], ["Ga", 0.6228, 0.7372, 0.4339], ["Zn", 0.8861, 0.8411, 0.8306], ["Ga", 0.6349, 0.4505, 0.3552], ["Ga", 0.3261, 0.4897, 0.1251], ["O", 0.9264, 0.8571, 0.3977], ["Ga", 0.7685, 0.2952, 0.5287], ["Ga", 0.6871, 0.3435, 0.0802], ["O", 0.5029, 0.234, 0.1951], ["Ga", 0.3855, 0.6879, 0.2854], ["O", 0.9642, 0.5996, 0.9928], ["O", 0.6883, 0.8886, 0.4551], ["Ga", 0.2514, 0.8594, 0.8979], ["O", 0.0699, 0.791, 0.13], ["O", 0.8552, 0.8553, 0.1896], ["Zn", 0.6475, 0.5067, 0.8658], ["O", 0.294, 0.3343, 0.7707], ["Ga", 0.824, 0.2351, 0.2686], ["Ga", 0.3687, 0.4635, 0.4521], ["O", 0.4061, 0.8886, 0.9264], ["O", 0.6138, 0.6056, 0.3481], ["O", 0.8401, 0.415, 0.0734], ["O", 0.7732, 0.6856, 0.527], ["Ga", 0.4861, 0.8817, 0.192], ["Ga", 0.8503, 0.0392, 0.6843], ["O", 0.4078, 0.6877, 0.7955], ["O", 0.7727, 0.1201, 0.5426], ["O", 0.4802, 0.0798, 0.8142], ["O", 0.9443, 0.514, 0.6397], ["O", 0.1291, 0.9773, 0.273], ["O", 0.9288, 0.2858, 0.4823], ["O", 0.7644, 0.5744, 0.773], ["Ga", 0.5909, 0.6066, 0.1136], ["Ga", 0.4048, 0.6767, 0.6345], ["O", 0.2388, 0.3904, 0.5187], ["O", 0.5093, 0.1741, 0.5391], ["O", 0.7834, 0.9202, 0.9598], ["O", 0.4936, 0.7954, 0.3361], ["O", 0.0035, 0.0578, 0.0649], ["O", 0.292, 0.3517, 0.1923], ["Ga", 0.1931, 0.8874, 0.1577], ["O", 0.5541, 0.6047, 0.9531], ["Ga", 0.8681, 0.566, 0.1198], ["Ga", 0.1613, 0.7918, 0.4777], ["Ga", 0.4268, 0.0519, 0.9733], ["O", 0.2183, 0.7073, 0.9489], ["Ga", 0.7872, 0.5502, 0.6097], ["Zn", 0.2487, 0.327, 0.9372], ["O", 0.2202, 0.9379, 0.4911], ["Ga", 0.4417, 0.0917, 0.6612], ["O", 0.4883, 0.3791, 0.3919], ["O", 0.8649, 0.2097, 0.9371], ["O", 0.7252, 0.0964, 0.7801], ["O", 0.6472, 0.9453, 0.1977], ["O", 0.9619, 0.415, 0.8477], ["O", 0.9879, 0.0355, 0.5953], ["O", 0.984, 0.7124, 0.7976], ["Zn", 0.7836, 0.937, 0.3189], ["O", 0.0369, 0.7725, 0.5817], ["Ga", 0.1238, 0.7162, 0.7071], ["Ga", 0.4876, 0.2154, 0.3752], ["Ga", 0.2641, 0.4487, 0.6656], ["Ga", 0.347, 0.1903, 0.1739], ["O", 0.1908, 0.5646, 0.7541], ["O", 0.1038, 0.3575, 0.0376], ["O", 0.3002, 0.5786, 0.3639], ["Ga", 0.5973, 0.1015, 0.1699], ["Ga", 0.5127, 0.7606, 0.913], ["O", 0.1737, 0.1664, 0.1652], ["Ga", 0.1233, 0.5678, 0.3022], ["O", 0.8005, 0.8783, 0.6649], ["O", 0.2068, 0.9593, 0.0126], ["Ga", 0.9712, 0.772, 0.2664], ["O", 0.0984, 0.4122, 0.3331], ["O", 0.8848, 0.0867, 0.3225], ["O", 0.4015, 0.5186, 0.603], ["Ga", 0.2206, 0.0559, 0.3857], ["Ga", 0.0232, 0.0956, 0.2184], ["O", 0.957, 0.6067, 0.2456], ["Ga", 0.8814, 0.8032, 0.5372], ["O", 0.3407, 0.1481, 0.3397], ["O", 0.4368, 0.594, 0.1677], ["Ga", 0.6269, 0.0019, 0.865], ["O", 0.2755, 0.0973, 0.6621], ["O", 0.7313, 0.2014, 0.1431], ["Zn", 0.1476, 0.9798, 0.6424], ["O", 0.6999, 0.4426, 0.5333], ["Ga", 0.7288, 0.8371, 0.0946], ["O", 0.5462, 0.9715, 0.6147], ["O", 0.7283, 0.3148, 0.3642], ["O", 0.7437, 0.6655, 0.101], ["Ga", 0.7461, 0.2466, 0.8319], ["O", 0.182, 0.5655, 0.1518], ["O", 0.1042, 0.1651, 0.417], ["Ga", 0.6346, 0.8439, 0.6569], ["Ga", 0.6267, 0.0453, 0.493], ["O", 0.1785, 0.861, 0.7603], ["O", 0.0868, 0.2902, 0.6434], ["O", 0.324, 0.1775, 0.0027], ["Ga", 0.8908, 0.049, 0.9556], ["O", 0.6163, 0.845, 0.8175], ["O", 0.633, 0.4565, 0.1756], ["O", 0.561, 0.788, 0.0746], ["O", 0.3274, 0.8103, 0.1942], ["O", 0.6554, 0.3467, 0.9188], ["Ga", 0.3018, 0.5934, 0.8721]]}, "run_times": ["r²SCAN and HSE06 on the channel's crystal in our DFT code (8 atoms): 279 s on 16 vCPUs (AMD EPYC).", "melt, quench and vibrations of the glass with PET-MAD, 6 runs (125 atoms): 3,439 to 6,053 s each on 4 vCPUs (AMD EPYC).", "r²SCAN relaxation of the glass in our DFT code, 6 runs (125 atoms): 181 to 2,548 s each on 16 vCPUs (AMD EPYC, Intel Xeon).", "levels of the glass in our DFT code, once with HSE06 and twice with dielectric-dependent PBE0, 6 runs (125 atoms): 420 to 865 s each on 16 vCPUs (AMD EPYC, Intel Xeon).", "melt and quench of the insulator on the channel with PET-MAD, 10 runs (274 atoms): 1,322 to 1,615 s each on 16 vCPUs (AMD EPYC).", "r²SCAN relaxation of the stack in our DFT code, 10 runs (274 atoms): 302 to 954 s each on 16 vCPUs (AMD EPYC, Intel Xeon)."]}